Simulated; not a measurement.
{"formula": "C12H15NO2", "space_group": "P2_1", "property": "orbital make-up of the electronic states", "method": {"name": "r²SCAN+rVV10, with Löwdin's projections of the states", "program": "our DFT code", "known_error": "In our tests on 61 crystals, our DFT code and VASP agreed within 0.05 eV on a centre and 1 point on a share nine times in ten, but another choice of orbitals often changes a share by 10 to 60% of itself, and typically moves a centre by 0.1 eV, or by 0.3 for an early metal's d and 0.7 for a metal's p."}, "notes": ["Our DFT code projects the states on free atoms' orbitals, made orthogonal by Löwdin's method, and our own script averages over energy, so counts and shares are approximate.", "A shell's centre is the mean energy of the middle 80% of its filled states, over all its element's atoms, and its marks are the means around their 10% and 90% points. Its count includes its share of the bonds, so a formally empty shell has one too.", "What a shell has below the lowest energy that is counted, as in the 2s bands of N, O and F, is left out, so its count can be short.", "Energies are from the valence-band top, and states are counted down to −12 eV. A shell may have gaps between its marks, so its centre is a mean and needn't be a level. Weight in a distant band can pull a mark far out, and the centre too.", "The shares of the highest filled and the lowest empty state are means over any states that are degenerate with them. Those within 0.3 eV can differ, since a flatter band nearby can outweigh that state.", "The rest of the states lies in shells that aren't named, such as most elements' outer s, or in no orbital, as between the atoms.", "The remaining notes are on the crystal's structure and ground state.", "In a crystal of molecules, the gap in r²SCAN+rVV10 was typically 35 to 45% narrower than by G₀W₀ in our tests."], "structure": {"cell": {"a": 6.055, "b": 7.269, "c": 11.166, "beta": 97.67}, "sites": [["C", "2a", 0.0077, 0, 0.4981], ["C", "2a", 0.0673, 0.0985, 0.3007], ["C", "2a", 0.0748, 0.5282, 0.6227], ["C", "2a", 0.0618, 0.6195, 0.1692], ["C", "2a", 0.1005, 0.5111, 0.0571], ["C", "2a", 0.2016, 0.6631, 0.8715], ["C", "2a", 0.2279, 0.0418, 0.5418], ["C", "2a", 0.2864, 0.1446, 0.3428], ["C", "2a", 0.2831, 0.6672, 0.2447], ["C", "2a", 0.3662, 0.1156, 0.4641], ["C", "2a", 0.4364, 0.7679, 0.1685], ["C", "2a", 0.4663, 0.6578, 0.0557], ["H", "2a", 0.0305, 0.2455, 0.8581], ["H", "2a", 0.0422, 0.0367, 0.7786], ["H", "2a", 0.0548, 0.9828, 1.0006], ["H", "2a", 0.1006, 0.4409, 0.4422], ["H", "2a", 0.1791, 0.3793, 0.0851], ["H", "2a", 0.2456, 0.4941, 0.6565], ["H", "2a", 0.2551, 0.7502, 0.3228], ["H", "2a", 0.2908, 0.0136, 0.6354], ["H", "2a", 0.3944, 0.1969, 0.2807], ["H", "2a", 0.3635, 0.539, 0.2791], ["H", "2a", 0.3682, 0.904, 0.1428], ["H", "2a", 0.3995, 0.2892, 0.7793], ["H", "2a", 0.4466, 0.029, 0.9174], ["H", "2a", 0.4384, 0.233, 1.0044], ["H", "2a", 0.5378, 0.1502, 0.4968], ["O", "2a", 0.0081, 0.1065, 0.1762], ["O", "2a", 0.3217, 0.7533, 0.8143], ["N", "2a", 0.2505, 0.6107, 0.9876]], "relaxed_in": "r²SCAN+rVV10", "starting_structure": "a measured one from the Crystallography Open Database"}, "values": {"filled_shells": {"C 2p": {"electrons_per_atom": 2.8, "centre_eV": -4.5, "lower_mark_eV": -8.8, "upper_mark_eV": -1.1}, "H 1s": {"electrons_per_atom": 0.7, "centre_eV": -4.94, "lower_mark_eV": -9.4, "upper_mark_eV": -2.2}, "O 2p": {"electrons_per_atom": 4.5, "centre_eV": -3.84, "lower_mark_eV": -8.0, "upper_mark_eV": -0.8}, "N 2p": {"electrons_per_atom": 3.2, "centre_eV": -4.43, "lower_mark_eV": -9.7, "upper_mark_eV": -0.2}}, "shares_within_0.3_eV_of_the_valence_band_top_percent": {"C 2p": 62, "N 2p": 18, "O 2p": 15, "H 1s": 4, "the rest": 2}, "shares_within_0.3_eV_of_the_conduction_band_bottom_percent": {"C 2p": 88, "H 1s": 2, "O 2p": 2, "N 2p": 1, "the rest": 8}, "shares_of_the_highest_filled_state_percent": {"C 2p": 78, "O 2p": 13, "N 2p": 6, "H 1s": 1, "the rest": 1}, "shares_of_the_lowest_empty_state_percent": {"C 2p": 88, "O 2p": 2, "H 1s": 2, "N 2p": 1, "the rest": 8}}, "ground_state": {"method": "r²SCAN+rVV10", "program": "our DFT code", "energy_above_hull_meV_per_atom": 141, "magnetic_order": "none"}, "notes_on_the_results": {"notes": ["The remaining notes are on the crystal's structure and ground state.", "Its volume ends 9% smaller than in the measured structure from which it began. The calculation leaves out thermal and zero-point expansion."]}, "run_times": {"this_property": ["Our DFT code, r²SCAN+rVV10 single point with density of states (60 atoms, 48 k-points, 360-point k-mesh for the density of states): 80 s on 16 vCPUs (AMD EPYC)."]}}